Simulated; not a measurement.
{"formula": "CuGa2", "space_group": "P4/mmm", "property": "pair of antisites", "of": {"defect": "Cu and Ga on each other's sites", "charge": 0}, "method": {"name": "r²SCAN supercell, relaxed in a fixed cell", "program": "dft", "known_error": "It wasn't checked against measurement; in our tests larger cells changed it by up to 0.52 eV, and may change it by more where the two atoms aren't neighbours or leave their sites."}, "notes": ["Two nearby atoms of unlike elements, from among Cu and Ga, were exchanged in a supercell of 48 atoms that repeats every 9.8 Å, and all atoms were relaxed in the fixed cell.", "The remaining notes are on the crystal's structure and ground state.", "A real form can lie above another if it is made at high pressure or temperature. DFT can also misrank two forms, as r²SCAN puts rutile above anatase, and hcp Co above bcc."], "values": {"energy_to_exchange_two_nearby_atoms_eV": 0.85}, "structure": {"cell": {"a": 2.815, "c": 5.749}, "sites": [["Cu", "1a", 0, 0, 0], ["Ga", "2h", 0.5, 0.5, 0.2833]], "relaxed_in": "r²SCAN", "starting_structure": "a measured one from the Crystallography Open Database"}, "ground_state": {"method": "r²SCAN", "program": "dft", "energy_above_hull_meV_per_atom": 20, "magnetic_order": "none"}, "notes_on_the_results": {"notes": ["The pair is Cu–Ga (2.57 Å), whose exchange takes 0.85 eV.", "The mean distance to the atoms that were nearest to each site goes from 2.65 to 2.70 Å with Ga on Cu's site (5 Cu and 7 Ga, which end at 2.51 to 2.80 Å) and from 2.56 to 2.53 Å with Cu on Ga's site (2 Ga and 3 Cu, which end at 2.42 to 2.58 Å).", "A learned potential (PET-OMat) gave DFT its first guess, and found no other low minimum by pushing the atoms around this pair, leaving aside any in which it goes back.", "The remaining notes are on the crystal's structure and ground state.", "The crystal lies 20 meV per atom above another structure of this formula, one built by analogy with a form of CuAl₂, in space group Fm-3m."]}, "run_times": {"this_property": ["The learned potential PET-OMat, relaxations of a supercell with an antisite pair (48 atoms, 1 defect position): 21 s on 16 vCPUs (AMD EPYC).", "r²SCAN relaxation in a fixed cell, 2 runs (48 atoms, 3×3×3 k-mesh, 4 steps): 24 to 25 s each on 16 vCPUs (AMD EPYC).", "r²SCAN single point, 3 runs (48 atoms): from 44 s (3×3×3 k-mesh, spin-polarised) to 3.8 min (192 k-points) on 16 vCPUs, summing to 5.4 min.", "r²SCAN single point, 2 runs (3 atoms): 4 s (432 k-points) and 13 s (3,072 k-points) on 4 vCPUs (Intel Xeon).", "Together these used 1.8 vCPU-hours.", "Its runs, timed or not, include those on the perfect crystal."]}}